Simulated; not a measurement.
{"formula": "SrNbF7", "space_group": "P2_1/m", "property": "large polarons", "method": {"name": "r²SCAN, by Fröhlich's model and Feynman's solution of it, from the band masses, the Born charges and the vibrations at Γ", "program": "dft", "known_error": "In our tests on six simple semiconductors and halides, the electrons' coupling lay within 20% of the value that follows from measurements in five (listed by Devreese, arXiv:cond-mat/0004497) and was half of it in CuCl (whose measured phonon we took from memory), and holes, edges of d or f bands and compounds of Pb, Bi or Po weren't tested."}, "notes": ["Masses are in electron masses, at the polar phonons' energy from each band edge, and α is the Fröhlich coupling. The model leaves out short-range forces, which can trap a carrier whatever its α.", "Here k is in the reciprocal vectors of the cell that is given.", "The remaining notes are on the crystal's structure and ground state.", "The gap of a halide in r²SCAN is typically 25 to 35% too narrow, by our tests."], "caution": "Some of these results are doubtful; see the notes after them.", "structure": {"cell": {"a": 4.872, "b": 7.216, "c": 6.716, "beta": 94.32}, "sites": [["Sr", "2e", 0.0312, 0.25, 0.3193], ["Nb", "2e", 0.4642, 0.25, 0.783], ["F", "2e", 0.1667, 0.25, 0.9546], ["F", "2e", 0.5812, 0.25, 0.5055], ["F", "2e", 0.6491, 0.25, 0.0525], ["F", "4f", 0.1908, 0.0756, 0.6418], ["F", "4f", 0.325, 0.5267, 0.2153]], "relaxed_in": "r²SCAN", "starting_structure": "a calculated one from the Open Quantum Materials Database"}, "values": {"electron_frohlich_coupling": null, "electron_polaron_binding_meV": null, "electron_polaron_mass_m_e": null, "hole_frohlich_coupling": 11.7, "hole_polaron_binding_meV": null, "hole_polaron_mass_m_e": null, "mean_longitudinal_polar_phonon_meV": 44}, "ground_state": {"method": "r²SCAN", "program": "dft", "energy_above_hull_meV_per_atom": 0, "magnetic_order": "none"}, "notes_on_the_results": {"notes": ["ε∞ is 2.48 and ε₀ is 8.79, and 1/ε∞ − 1/ε₀, as a mean over directions, is 0.290. The longitudinal polar modes that screen most lie between 19 and 85 meV. One mean stands for them only roughly.", "Electrons, at a point near k = (0.5, 0.27, −0.5): the conductivity mass is 8.9, and α uses ⟨√m⟩² = 16. Summed over the polar modes, α is 21.92, and with a mean phonon of 44 meV the length √(ħ/2mω) is 2.3 Å. The polaron is bound by 2350 meV, and its mass is 35000. By direction and band, the masses run from about 6.5 to 42 or more, so one mass stands for them only roughly. The polaron's binding and mass are unsure, since so strongly coupled a carrier may well trap itself and hop, which a large polaron's model doesn't describe. None of these numbers for the electrons counts as a value, since in r²SCAN another valley at the zone-boundary point k = (0, 0, 0.5), or a flat stretch of the band, lies within 0.05 eV of their edge, and the model leaves that out.", "Holes, at Γ: the conductivity mass is 4.4, and α uses ⟨√m⟩² = 4.9. Summed over the polar modes, α is 11.75, and with a mean phonon of 44 meV the length √(ħ/2mω) is 4.2 Å. The polaron is bound by 777 meV, and its mass is 2200. With the band's anisotropy, the coupling is taken to add to the polaron's mass as α = 13.48 would in a round band. By direction and band, the masses run from about 2.4 to 8.7 or more, so one mass stands for them only roughly. The polaron's binding and mass count as no value, since so strongly coupled a carrier may well trap itself and hop, which a large polaron's model doesn't describe."]}, "run_times": {"this_property": ["r²SCAN DFPT Γ-point phonons, permittivity and Born charges with their ground state (18 atoms, 40 k-points, further k-points of its own for the field's response): 40 s on 16 vCPUs (Intel Xeon).", "r²SCAN single point with band energies, 2 runs (18 atoms, 40 k-points): 15 s (bands at 105 k-points) and 26 s (bands at 197 k-points) on 16 vCPUs (Intel Xeon).", "r²SCAN single point with band energies, 3 runs (18 atoms, 40 k-points): from 12 s (bands at 1 k-point) to 16 s (bands at 16 k-points) on 4 vCPUs (Intel Xeon), summing to 44 s.", "Together these used 25 vCPU-minutes."]}}